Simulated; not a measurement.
{"formula": "KC4N3", "space_group": "P-1", "property": "electric field gradients and quadrupole couplings", "method": {"name": "r²SCAN", "program": "dft", "known_error": "In our tests on 74 crystals, 83 quadrupole couplings of various elements lay typically 10% from the measured ones, and within 25% four times in five, though small ones can be far off."}, "notes": ["The gradients are for atoms at rest. Vzz is the tensor's principal value of largest size. A coupling is the size of eQVzz/h, for the isotope's tabulated quadrupole moment Q (Stone, IAEA, INDC(NDS)-0833, 2021). A site's number counts its element's sites in the structure's order.", "The remaining notes are on the crystal's structure and ground state.", "The gap in r²SCAN is typically 20 to 30% too narrow, by our tests."], "caution": "Some of these results are doubtful; see the notes after them.", "values": {"sites": {"K": {"Vzz_1e21_V_per_m2": -0.54, "asymmetry": 0.61, "isotope": "39K", "quadrupole_coupling_size_MHz": 0.784, "highest_NQR_line_MHz": 0.416}, "C1": {"Vzz_1e21_V_per_m2": -3.47, "asymmetry": 0.04}, "C2": {"Vzz_1e21_V_per_m2": -3.65, "asymmetry": 0.09}, "C3": {"Vzz_1e21_V_per_m2": -4.65, "asymmetry": 0.0}, "C4": {"Vzz_1e21_V_per_m2": -3.47, "asymmetry": 0.0}, "N1": {"Vzz_1e21_V_per_m2": -6.36, "asymmetry": 0.92, "Vzz_axis": "towards a neighbouring C", "isotope": "14N", "quadrupole_coupling_size_MHz": 3.14, "highest_NQR_line_MHz": 3.08}, "N2": {"Vzz_1e21_V_per_m2": 5.97, "asymmetry": 1.0, "isotope": "14N", "quadrupole_coupling_size_MHz": 2.95, "highest_NQR_line_MHz": 2.95}, "N3": {"Vzz_1e21_V_per_m2": -6.35, "asymmetry": 0.96, "Vzz_axis": "towards a neighbouring C", "isotope": "14N", "quadrupole_coupling_size_MHz": 3.14, "highest_NQR_line_MHz": 3.11}}}, "structure": {"cell": {"a": 3.851, "b": 8.705, "c": 8.831, "alpha": 75.38, "beta": 87.81, "gamma": 90.58}, "sites": [["K", "2i", 0.2149, 0.3269, 0.1996], ["C", "2i", 0.342, 0.0324, 0.8003], ["C", "2i", 0.3347, 0.3114, 0.8032], ["C", "2i", 0.4218, 0.1921, 0.7295], ["C", "2i", 0.4249, 0.7661, 0.4218], ["N", "2i", 0.2786, 0.8985, 0.8546], ["N", "2i", 0.2639, 0.4139, 0.8611], ["N", "2i", 0.2972, 0.7316, 0.5476]], "relaxed_in": "r²SCAN", "starting_structure": "a calculated one from the Materials Project"}, "ground_state": {"method": "r²SCAN", "program": "dft", "energy_above_hull_meV_per_atom": 278, "magnetic_order": "none"}, "notes_on_the_results": {"notes": ["By Löwdin's projections, N1's p orbital along the axis of Vzz holds 1.48 electrons, and the two across it 1.17 each on average; N2's p orbital along the axis of Vzz holds 1.10 electrons, and the two across it 1.38 each on average; N3's p orbital along the axis of Vzz holds 1.48 electrons, and the two across it 1.17 each on average. These counts move charge from anions to cations, so they compare only between sites with like neighbours, and to about 0.03 electron. In our tests such counts followed large changes of a gradient, but not always those of about 10%.", "Where the asymmetry is near 1, Vzz's sign and axis say little."]}, "run_times": {"this_property": ["r²SCAN single point with electric field gradients (16 atoms, 160 k-points): 8 s on 16 vCPUs (AMD EPYC).", "r²SCAN single point (16 atoms, 160 k-points): 10 s on 16 vCPUs (AMD EPYC).", "Together these used 4.8 vCPU-minutes."]}}